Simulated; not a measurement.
{"formula": "Li2FeO2", "space_group": "C2/m", "property": "effective masses", "method": {"name": "r²SCAN+U without spin–orbit coupling or phonons, as the bare bands' conductivity masses, averaged over each edge's carriers at 300 K", "program": "The DFT code and BoltzTraP2 26.3.1"}, "notes": ["A carrier's mass is the harmonic mean over directions.", "The distance to the next band is the least at one k-point, among the states within 0.1 eV of the edge.", "The moments are held in their order, which a real crystal may have lost at 300 K. Another order, even of nearly the same energy, can halve or double a heavy mass.", "Values are capped at 50 mₑ. A heavier mass is only rough, and the interpolation's noise can make it far too light.", "The magnetic cell is 4 times as large as the crystal's primitive cell. That folds the bands, so the next band can be the same one, brought from another wavevector.", "These masses can depend strongly on the U, and with the same U two codes differed by a quarter in one of our tests. Real carriers in such a crystal may hop as small polarons, which are left out.", "The remaining notes are on the crystal's structure and ground state.", "In our tests on oxides, the gap in r²SCAN with a U missed measured ones by 0.5 eV on average, and was about as often too wide as too narrow.", "r²SCAN+U can choose the wrong magnetic order, or give one to a crystal that really has none."], "caution": "Some of these results are doubtful; see the notes after them.", "structure": {"cell": {"a": 5.232, "b": 3.299, "c": 5.192, "beta": 93.41}, "sites": [["Li", "4i", 0.3316, 0, 0.6348], ["Fe", "2a", 0, 0, 0], ["O", "4i", 0.3141, 0, 0.2465]], "relaxed_in": "r²SCAN+U (U = 2.5 eV on Fe)", "starting_structure": "a calculated one from the Materials Project"}, "values": {"electron_mass_mₑ": 0.76, "electron_masses_by_direction_mₑ": {"along [10−1]": 0.62, "along b": 0.67, "along [101]": 1.2}, "electron_density_of_states_mass_mₑ": 0.74, "effective_density_of_conduction_states_at_300_K_per_cm3": 1.6e+19, "distance_to_the_next_conduction_band_of_its_spin_eV": 0.51, "hole_mass_mₑ": 8.8, "hole_masses_by_direction_mₑ": {"along b": 3.0, "along [10−1]": "over 50", "along [101]": "over 50"}, "hole_density_of_states_mass_mₑ": 21, "effective_density_of_valence_states_at_300_K_per_cm3": 2.5e+21, "distance_to_the_next_valence_band_of_its_spin_eV": 0.0}, "ground_state": {"method": "r²SCAN+U", "program": "dft", "energy_above_hull_meV_per_atom": 66, "magnetic_order": "antiferromagnetic"}, "notes_on_the_results": {"notes": ["Holes: 3.01 mₑ along b, 130 along [10−1] and 11000 along [101], with a harmonic mean of 8.83. Their density-of-states mass, with all bands and valleys, is 21.4 mₑ. At the edge's own wavevector, the next band of its spin lies 0.03 eV lower. Among the states within 0.1 eV of the edge, that vertical distance falls to zero.", "The remaining notes are on the crystal's structure and ground state.", "Another structure of this formula, one from the Materials Project in space group Immm, lies 57 meV per atom below the crystal.", "The lowest calculated mixture of competing phases rests on the fitted energy of Fe, with which that metal's compounds are usually off by 0.1 eV for each of its atoms, and seldom by over 0.3. Alloys and other metal-rich compounds of Fe are left out in r²SCAN+U, and one of them might lower the mixture.", "In its magnetic order, a distortion shifts atoms by up to 0.01 Å, which is averaged out in the structure that is given."], "on_the_method": {"known_error": "We have no test on magnets or on bands as narrow as its holes', whose masses depend strongly on the functional and the U, and whose real carriers often hop as small polarons."}}, "run_times": {"this_property": ["r²SCAN+U single point with band energies, 6 runs (20 atoms, 216 k-points, spin-polarised): from 17 s (bands at 1 k-point) to 48 s (bands at 320 k-points) on 16 vCPUs (Intel Xeon), summing to 3.3 min.", "BoltzTraP2, band interpolation and Boltzmann transport (20 atoms, 8 bands, 597 irreducible k-points): 9 s on 4 vCPUs (Intel Xeon).", "Together these used 54 vCPU-minutes."]}}